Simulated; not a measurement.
{"formula": "Sc6PtSn2", "space_group": "P-62m", "property": "magnetic moments under pressure", "method": {"name": "r²SCAN, from cells of slightly less and more volume with the shape and atoms relaxed, at 0 K", "program": "dft", "known_error": "In our tests of r²SCAN on three strongly magnetic metals, the net moment's fall with pressure was within 12% of the measured one in two of them, but three times too small in YFe₂, and in 29 crystals whose d ln m/d ln V was 1 or more, another meta-GGA found no magnetic order in half, and typically differed by a factor of two in the rest."}, "notes": ["The values leave out spin–orbit coupling.", "The remaining notes are on the crystal's structure and ground state.", "r²SCAN can give a metal moments that are too large, or that the real one lacks, and can choose the wrong order."], "values": {"log_moment_slope_with_log_volume": -1.36, "hydrostatic_bulk_modulus_GPa": 76.8}, "structure": {"cell": {"a": 7.878, "c": 3.804}, "sites": [["Sc", "3f", 0.3957, 0, 0], ["Sc", "3g", 0.7544, 0, 0.5], ["Pt", "1a", 0, 0, 0], ["Sn", "2d", "1/3", "2/3", 0.5]], "relaxed_in": "r²SCAN", "starting_structure": "a calculated one from the Alexandria database"}, "ground_state": {"method": "r²SCAN", "program": "dft", "energy_above_hull_meV_per_atom": 26, "magnetic_order": "ferromagnetic"}, "notes_on_the_results": {"notes": ["With 2% less and more volume (steps of 0.02 in ln V), and the shape and atoms relaxed, in the same magnetic order, the pressure changes by +1.58 and −1.50 GPa, which is a bulk modulus of 76.8 GPa. Each 1% of volume changes a by 0.05% and c by 0.89%.", "The integral of the spin density's size, which is 0.45 μB per atom, changes by +2.65% when squeezed and by −2.80% when stretched, so d ln m/d ln V is −1.36. The net moment changes by +0.151 and −0.147 μB per formula unit."]}, "run_times": {"this_property": ["r²SCAN relaxation in a fixed cell, 7 runs (9 atoms, 637 k-points, spin-polarised): from 31 s to 71 s (both of those: 2 steps) on 16 vCPUs, summing to 5.8 min."]}}